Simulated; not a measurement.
{"formula": "Nd3Ga3Ge2O10S3", "space_group": "P-62c", "property": "the band gap in LAK, TASK, mTASK or HLE17, semilocal stand-ins for a hybrid", "method": {"name": "a meta-GGA made for gaps, starting from the crystal as relaxed in r²SCAN", "program": "VASP 6.6.1", "settings": {"functional": "LAK"}, "run_in": "LAK", "in_general": "Each meta-GGA is self-consistent on the ground state's structure and magnetic order, without spin–orbit coupling. Against measured gaps, our mean signed errors for s–p semiconductors and for insulators over 4.5 eV were: TASK +0.1 and −0.5 eV, mTASK +0.4 and +0.5, LAK −0.2 and −2.4, HLE17 −0.3 and −1.7, and r²SCAN −0.6 and −2.5. All were low for oxides with empty d shells, and TASK averaged −0.7 in oxides and fluorides. VASP gives the levels, and our own scripts find the band edges. Any check in GPAW calls Libxc through a wrapper of our own for LAK and HLE17, and makes some of its PAW files afresh.", "caveats": ["The starting structure is from Yan et al., Dalton Transactions, 2025, doi:10.1039/d5dt01100k, with one misprinted coordinate corrected.", "Our PAW files hold the 4f electrons of Nd in the core, as those of a trivalent ion, so its 4f moments and levels are left out unless a method treats that shell by name."]}, "values": {"band_gap_in_LAK_in_eV": 4.02, "excess_of_the_least_direct_gap_over_the_band_gap_in_LAK_in_eV": null}, "structure": {"cell": {"a": 10.06, "c": 7.357}, "sites": [["Nd", "6h", 0.0305, 0.3857, 0.25], ["Ga", "6g", 0.8096, 0, 0], ["Ge", "4f", "1/3", "2/3", 0.0065], ["O", "2c", "1/3", "2/3", 0.25], ["O", "6g", 0.1778, 0, 0], ["O", "12i", 0.159, 0.5034, 0.5371], ["S", "6h", 0.0203, 0.6917, 0.25]], "relaxed_in": "r²SCAN", "starting_structure": "a measured one, from a paper's table"}, "notes_on_the_results": {"notes": ["Band gap in LAK, by VASP, on the structure that r²SCAN gave: 4.02 eV. Whether it is direct is left open, since the calculated cell is nearly 2 copies of a smaller one, whose bands it folds together.", "Band gap in r²SCAN itself, by our DFT code in the ground state: 3.77 eV."]}, "run_times": {"this_calculation": ["VASP, LAK ground state and band-edge search (42 atoms, 3×3×3 k-mesh): 32 min on 16 vCPUs (Intel Xeon)."]}}